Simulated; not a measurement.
{"molecule": "CHBr", "what": "The cross section and rate for the ionisation of bromomethylene by electrons, with its polarisability, in the gas", "formula": "CHBr", "about": "Each species is calculated as one molecule in vacuum, in its lowest form found. Molecules are chosen to fill series, and some have never been made.", "series": ["The ions of MHBr, in the gas", "The ions of CBrX, in the gas", "The ions of CHX, in the gas", "The ions of CHₙBr, in the gas", "The ions of CH₂₋ₙBrₙ, in the gas", "The ions of CHFₙBr, in the gas", "The ions of CHClₙBr, in the gas", "The ions of CHBrₙ, in the gas", "The ions of CHBrIₙ, in the gas"], "method": {"structure": "The lowest form found of the neutral, a singlet, from starts that the learned potential OrbMol-v2 proposed. It was relaxed in ωB97X-D3(BJ), in PySCF.", "cross_section": "The binary-encounter-Bethe (BEB) model of Kim and Rudd (Phys. Rev. A 50, 3954), a formula with no fitted constant, on the binding and kinetic energies of Hartree–Fock orbitals from PySCF 2.15.1. Those are in def2-TZVP. The level with the largest share (93%) of the orbital that ωB97X-D3(BJ)'s ion lacks is moved to ωB97M-V's vertical ionisation energy, as is any that lies above that, and the others keep Hartree–Fock's energies, which are often too deep. The rates depend strongly on those levels, so they're rougher than the peak. It's the total over all the ions that a collision gives, but leaves out excitation followed by autoionisation. Orbitals of like energies are listed together. Atoms beyond Ne have that basis uncontracted, and SBKJC core potentials, after Huo and Kim (Chem. Phys. Lett. 319, 576). Ionisation from those cores is left out.", "on_G₀W₀'s_levels": "The same sum, on ωB97X-D3(BJ)'s orbitals in that basis, with their binding energies from PySCF's G₀W₀ (density-fitted, by analytic continuation), and with no level moved. Each estimates a band of the photoelectron spectrum, without spin–orbit coupling, though beyond about 20 eV a real band often breaks up into satellites. Levels that DFT puts deeper than 40 eV only keep DFT's energies, and are marked so. A level's make-up is Löwdin's, in the free atoms' orbitals.", "dipole_and_polarisability": "ωB97M-V without its VV10 term, in PySCF, with all electrons in x2c-TZVPPall and diffuse functions. The polarisability is the electronic part alone, from the dipole in small static fields."}, "checks_against_measurements": ["On 13 measured peak cross sections of main-group molecules (etchants, CO2 and halides of Si, Ga, Ge and Sn), BEB on Hartree–Fock's levels is off by a mean of 1.54 Å² (20.6%), and it misses the limits that were set beforehand (20% in values, 50% in their differences, and 85% of those with the right sign). Its mean signed error is -9.8%, and its largest is 3.71 Å². Its differences between related molecules are 38% off, and 10 of the 11 that are clearly not zero have the right sign. On those 13, BEB on G₀W₀'s levels is off by 22.7%, and misses the limits too. On 7 more (alcohols, oxides of nitrogen and C2H2), which are too few to judge, the two are off by 12.5% and 20.6%, or 16.1% and 19.5% with a rough value for SiMe4.", "The rates, and the cross sections away from the peak, aren't checked.", "On 240 measured photoelectron bands up to 20 eV, of 50 small closed-shell molecules with no metal (matched in order), G₀W₀ is off by a mean of 0.24 eV (1.6%) and at most 1.0 eV, which passes the limit of 3% that was set beforehand. On 58 measured first bands of closed shells, many with heavy atoms, G₀W₀ is off by a mean of 0.15 eV (1.3%) and at most 0.5 eV, which passes the limit of 3% that was set beforehand. Radicals' aren't checked.", "On 16 measured polarisabilities (of hydrides, halides, three metallocenes and OsO4), ωB97M-V is off by a mean of 0.31 Å³ (3.6%), which passes the limit of 6% that was set beforehand, as do its trends. Its mean signed error is -2.2%, and its largest is 0.93 Å³. Its differences between related molecules are 11% off, and 23 of the 23 that are clearly not zero have the right sign."], "doubts": ["Some of these results are doubtful; see the notes after them."], "vertical_ionisation_energy_eV": {"ωB97M-V": 9.59, "PBE0-D3(BJ)": 9.41, "r²SCAN-D4": 9.47, "B2GP-PLYP-D3(BJ)": 9.41, "CCSD(T)": 9.45}, "Hartree–Fock_orbitals_[binding_eV,kinetic_eV,electrons]": [[10.1, 28.5, 2, "moved to the ionisation energy"], [12.5, 17.7, 2], [13.0, 23.3, 2], [15.6, 25.1, 2], [22.8, 31.5, 2], [30.2, 17.8, 2], [308.7, 436.5, 2]], "BEB_cross_section_Å²": {"10 eV": 0.0625, "12 eV": 0.384, "15 eV": 1.23, "20 eV": 2.78, "30 eV": 4.7, "50 eV": 6.14, "70 eV": 6.31, "100 eV": 5.98, "200 eV": 4.55, "500 eV": 2.58, "1000 eV": 1.54}, "its_peak": {"eV": 66, "Å²": 6.32}, "BEB_rate_coefficient_for_Maxwellian_electrons_m³_per_s": {"kT = 2 eV": {"value": 2.1e-16, "with_the_methods'_highest_and_lowest_ionisation_energies": [2.1e-16, 2.3e-16]}, "kT = 3 eV": {"value": 1.6e-15, "with_the_methods'_highest_and_lowest_ionisation_energies": [1.6e-15, 1.7e-15]}, "kT = 5 eV": {"value": 1e-14, "with_the_methods'_highest_and_lowest_ionisation_energies": [1e-14, 1e-14]}, "kT = 10 eV": {"value": 4.9e-14, "with_the_methods'_highest_and_lowest_ionisation_energies": [4.9e-14, 5e-14]}}, "on_G₀W₀'s_levels": {"G₀W₀_levels_[binding_eV,kinetic_eV,electrons,make-up]": [[9.6, 30.6, 2, "44% C 2p, 36% Br 4p"], [12.4, 22.7, 2, "69% Br 4p, 22% C 2p"], [12.5, 18.5, 2, "84% Br 4p"], [14.9, 25.0, 2, "41% Br 4p, 38% C 2p"], [20.7, 32.7, 2, "39% C 2s, 20% H 1s"], [26.3, 17.5, 2, "69% Br 4s"], [282.4, 435.8, 2, "100% C 1s", "DFT's"]], "BEB_cross_section_Å²": {"10 eV": 0.0547, "12 eV": 0.361, "15 eV": 1.27, "20 eV": 2.89, "30 eV": 4.96, "50 eV": 6.46, "70 eV": 6.63, "100 eV": 6.27, "200 eV": 4.77, "500 eV": 2.7, "1000 eV": 1.61}, "its_peak": {"eV": 65, "Å²": 6.64}, "BEB_rate_coefficient_for_Maxwellian_electrons_m³_per_s": {"kT = 2 eV": 2.1e-16, "kT = 3 eV": 1.7e-15, "kT = 5 eV": 1e-14, "kT = 10 eV": 5.1e-14}, "agreement": "Its first level, at 9.62 eV, is within 1% of ωB97M-V's vertical ionisation energy without its spin–orbit shift. Its peak is 5% above that on Hartree–Fock's levels, and its rate at kT = 3 eV is 3% above theirs."}, "in_ωB97M-V": {"dipole_moment_D": 1.56, "mean_polarisability_Å³": 5.41}, "atoms_in_ωB97X-D3(BJ)_Å": "C 0.000 0.000 0.000; H 0.081 -1.086 0.195; Br 1.542 0.700 0.720", "notes_on_the_results": {"doubts": ["The methods disagree on the spin of CHBr: the triplet is lower in PBE0-D3(BJ), by up to 0.05 eV. The relaxed CHBr is taken as the singlet in every method.", "In the reference determinant of CCSD(T), CHBr is a mixture of spins (⟨S²⟩ is 0.43, against 0.00 for a pure singlet), which makes CCSD(T) less sure."]}, "run_times": ["ωB97X-D3(BJ) relaxations of a neutral species, with its vibrations, and its single points in four functionals and with spin–orbit coupling, and its ions at that structure, its Hartree–Fock orbitals and its dipole in small fields, in PySCF (3 atoms): 102 s on 4 vCPUs (AMD EPYC).", "a repeat of a neutral's Hartree–Fock orbitals, in PySCF (3 atoms): 13 s on 16 vCPUs (AMD EPYC).", "ωB97X-D3(BJ) single points of a neutral and its cation, with the neutral's Hartree–Fock orbitals and G0W0 levels, in PySCF (3 atoms): 21 s on 4 vCPUs (AMD EPYC)."]}